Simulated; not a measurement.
{"formula": "Li2YAsO", "space_group": "P4/mmm", "property": "relaxed structure and formation energy", "method": {"name": "r²SCAN", "program": "dft", "known_error": "On compounds other than oxides and halides in our tests, it missed measured formation enthalpies by 0.06 eV per atom and volumes by 1.6% on average. Its competing phases and elements may have used any of our builds. Put on one zero, their energies agreed within 0.13 meV per atom in nine of ten, but about one magnetic run in fifty ended in another state."}, "notes": ["A learned potential took the relaxation's first steps, and DFT finished it. No distortion of lower symmetry was looked for, except any that an order of spins or orbitals brings, so the crystal may be unstable against one.", "The hull is built from a list of measured and predicted phases of these elements, in the same method. Most of those were relaxed by a learned potential and then loosely by DFT, which in a few left the potential's cell as it was.", "In our tests the cohesive energies of 22 transition metals missed by 0.4 eV per atom on average, and a compound carries its elements' errors in proportion.", "The formation energy is relative to bcc Li, hcp Y (ferromagnetic in r²SCAN, unlike the real metal; the moments lower that metal by about 40 meV per Y atom), black As (not its usual form) and O₂ molecules.", "Our list of phases has no other structure of this formula, so none was compared."], "caution": "Some of these results are doubtful; see the notes after them.", "structure": {"cell": {"a": 4.092, "c": 4.559}, "sites": [["Li", "2e", 0, 0.5, 0.5], ["Y", "1a", 0, 0, 0], ["As", "1c", 0.5, 0.5, 0], ["O", "1b", 0, 0, 0.5]], "relaxed_in": "r²SCAN", "before_relaxation": {"source": "a calculated one from the Alexandria database", "space_group": "P4/mmm", "cell": {"a": 4.115, "c": 4.596}, "sites": [["Li", "2e", 0, 0.5, 0.5], ["Y", "1a", 0, 0, 0], ["As", "1c", 0.5, 0.5, 0], ["O", "1b", 0, 0, 0.5]]}}, "values": {"formation_energy_eV_per_atom": -1.938, "energy_above_hull_meV_per_atom": 36, "cohesive_energy_eV_per_atom": 4.54, "band_gap_eV": 0.27, "gap_is_direct": true, "least_direct_gap_eV": 0.27, "density_g_per_cm3": 4.21, "volume_Å3_per_atom": 15.27, "magnetic_order": "none", "dimensions_of_bonding": 3, "is_polar": false, "nearest_neighbours_Å": {"Li–O": 2.05, "Y–O": 2.28, "Y–As": 2.89}, "neighbours": {"Li": "2 O at 2.05 Å (180° apart), 4 Li at 2.89 Å, 4 Y at 3.06 Å and 4 As at 3.06 Å [LiO₂As₄ octahedron, angles 84 to 96°]", "Y": "2 O at 2.28 Å (180° apart) and 4 As at 2.89 Å [YO₂As₄ octahedron]", "As": "4 Y at 2.89 Å and 8 Li at 3.06 Å", "O": "4 Li at 2.05 Å and 2 Y at 2.28 Å"}, "lowest_mixture_of_other_formulas": [{"formula": "Li3YAs2", "space_group": "P-3m1", "share_of_atoms": 0.4, "formation_energy_eV_per_atom": -1.159, "structure_is_by_analogy": true}, {"formula": "Y2O3", "space_group": "Ia-3", "share_of_atoms": 0.333, "formation_energy_eV_per_atom": -3.871, "structure_is_from": "the Materials Project"}, {"formula": "Li3As", "space_group": "P6_3/mmc", "share_of_atoms": 0.267, "formation_energy_eV_per_atom": -0.823, "structure_is_from": "the Materials Project"}], "energy_above_that_mixture_meV_per_atom": 36}, "notes_on_the_results": {"notes": ["With a gap as narrow as this crystal's, r²SCAN can put the wrong valley lowest, as it does in Ge.", "Through its 4 As and 2 O, Li shares faces with 4 Li and 4 Y, edges with 4 Li, and corners with 14 Li (Li–O/As–Li 124 to 180°) and 8 Y. Through its 4 As and 2 O, Y shares faces with 8 Li, edges with 4 Y, and corners with 16 Li and 6 Y (Y–O/As–Y 180°).", "No moments survive from a start with parallel spins.", "The band gap is direct, at Z.", "In r²SCAN, a gap as narrow as this crystal's is often half the real one, or less."]}, "run_times": {"relaxation_and_ground_state": ["The learned potential PET-MAD, first guess at the structure, which DFT may not use (5 atoms): 19 s on 4 vCPUs (Intel Xeon).", "r²SCAN single point, 5 runs (5 atoms): from 5 s (150 k-points, light settings) to 8 s (490 k-points) on 4 vCPUs (Intel Xeon), summing to 35 s.", "r²SCAN relaxation (5 atoms, 250 k-points, 5 steps): 11 s on 4 vCPUs (Intel Xeon).", "r²SCAN single point with band energies, 6 runs (5 atoms, 288 k-points): from 6 s (bands at 20 k-points) to 12 s (bands at 166 k-points) on 4 vCPUs (Intel Xeon), summing to 46 s.", "Together these used 7.4 vCPU-minutes."]}}